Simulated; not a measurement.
{"formula": "Ca2AlF7", "space_group": "Pnma", "property": "band gap under pressure", "method": {"name": "r²SCAN, from cells of slightly less and more volume with the shape and atoms relaxed, at 0 K", "program": "dft", "known_error": "In our tests of r²SCAN on nine mostly stiff crystals without moments, the gap's dE/d ln V was on average 1.0 eV from the measured one and its dE/dP 7 meV per GPa, though a soft crystal's error per GPa can be many times that."}, "notes": ["The remaining notes are on the crystal's structure and ground state.", "The gap of a halide in r²SCAN is typically 25 to 35% too narrow, by our tests."], "values": {"gap_slope_with_pressure_meV_per_GPa": 62.9, "gap_slope_with_log_volume_eV": -4.91, "least_direct_gap_slope_with_log_volume_eV": -4.91, "hydrostatic_bulk_modulus_GPa": 78.0}, "structure": {"cell": {"a": 7.677, "b": 6.987, "c": 9.525}, "sites": [["Ca", "4c", 0.1161, 0.25, 0.2415], ["Ca", "4c", 0.3044, 0.25, 0.8936], ["Al", "4c", 0.3118, 0.25, 0.5564], ["F", "4c", 0.0331, 0.25, 0.0088], ["F", "4c", 0.0967, 0.25, 0.6263], ["F", "4c", 0.374, 0.25, 0.1281], ["F", "8d", 0.1294, 0.5712, 0.1853], ["F", "8d", 0.2485, 0.5736, 0.9246]], "relaxed_in": "r²SCAN", "starting_structure": "a measured one from the Crystallography Open Database"}, "ground_state": {"method": "r²SCAN", "program": "dft", "energy_above_hull_meV_per_atom": 1, "band_gap_eV": 8.17, "magnetic_order": "none"}, "notes_on_the_results": {"notes": ["With 2% less and more volume (steps of 0.02 in ln V), and the shape and atoms relaxed, the pressure changes by +1.63 and −1.49 GPa, which is a bulk modulus of 78.0 GPa. Each 1% of volume changes a by 0.41%, b by 0.32% and c by 0.27%.", "The r²SCAN gap changes by +98 meV when squeezed and by −98 meV when stretched, so dE/d ln V is −4.91 eV and dE/dP is 62.9 meV per GPa.", "The gap stays direct, so the least direct gap has nearly the same slope."]}, "run_times": {"this_property": ["r²SCAN relaxation in a fixed cell, 6 runs (40 atoms, 72 k-points): from 28 s (2 steps) to 54 s (4 steps) on 16 vCPUs (AMD EPYC), summing to 3.6 min.", "r²SCAN single point with band energies, 3 runs (40 atoms, 24 k-points, bands at 33 k-points): 21 to 23 s each on 16 vCPUs (AMD EPYC), summing to 67 s.", "Together these used 76 vCPU-minutes."]}}